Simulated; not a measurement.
{"formula": "Zr3NbN3", "space_group": "Cmcm", "property": "band gap", "method": {"name": "HSE06, without phonons or spin–orbit coupling", "program": "dft", "known_error": "In our tests HSE06 closed several narrow gaps, of up to 0.3 eV, and an optical one of 0.75 eV. A zero can also be false where the real crystal has a lower symmetry."}, "notes": ["The calculation keeps the crystal's symmetry, so it could miss a gap that needs orbitals or charges to order, or atoms to pair."], "values": {"band_gap_eV": 0.0}, "structure": {"cell": {"a": 8.821, "b": 9.109, "c": 4.628}, "sites": [["Zr", "4c", 0, 0.1194, 0.25], ["Zr", "8g", 0.2401, 0.376, 0.25], ["Nb", "4c", 0, 0.6389, 0.25], ["N", "4c", 0, 0.8746, 0.25], ["N", "8g", 0.2466, 0.6251, 0.25]], "relaxed_in": "r²SCAN", "starting_structure": "a calculated one from the Alexandria database"}, "ground_state": {"method": "r²SCAN", "program": "dft", "energy_above_hull_meV_per_atom": 78, "band_gap_eV": 0.0, "magnetic_order": "none"}, "run_times": {"this_property": ["HSE06 single point with band energies (14 atoms, 90 k-points, bands at 12 k-points): 21 s on 16 vCPUs (AMD EPYC).", "HSE06 single point (14 atoms, 90 k-points): 16 s on 16 vCPUs (AMD EPYC).", "Together these used 9.9 vCPU-minutes."]}}